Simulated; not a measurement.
{"formula": "VMoCr2", "space_group": "Fm-3m", "property": "relaxed structure and formation energy", "method": {"name": "r²SCAN", "program": "dft", "known_error": "On magnetic metals in our tests, it missed measured formation enthalpies by 0.08 eV per atom and volumes by 2% on average. Its competing phases and elements may have used any of our builds. Put on one zero, their energies agreed within 0.13 meV per atom in nine of ten, but about one magnetic run in fifty ended in another state."}, "notes": ["A learned potential took the relaxation's first steps, and DFT finished it. No distortion of lower symmetry was looked for, except any that an order of spins or orbitals brings, so the crystal may be unstable against one.", "The hull is built from a list of measured and predicted phases of these elements, in the same method. Most of those were relaxed by a learned potential and then loosely by DFT, which in a few left the potential's cell as it was.", "In our tests the cohesive energies of 22 transition metals missed by 0.4 eV per atom on average, and a compound carries its elements' errors in proportion.", "The states at the Fermi level are averaged over about 0.1 eV.", "The formation energy is relative to bcc V, bcc Mo and antiferromagnetic bcc Cr.", "Our list of phases has no other structure of this formula, so none was compared.", "r²SCAN puts the magnetic metals Cr, Fe and Co too low in energy beside many of their compounds, so one that has been made can seem unstable, most of all where that element is among its competing phases. In our tests, the formation energies of CoSb, Co₂P, Zr₂Co, HfCo₂, FeGe, FeSi and Cr₃Si lay about 0.1 to 0.2 eV per atom above measured ones, but those of Pt's alloys with Cr or Fe (CrPt₃, FePt, FePt₃ and Fe₃Pt) lay about as far below.", "r²SCAN can give a metal moments that are too large, or that the real one lacks, and can choose the wrong order."], "values": {"formation_energy_eV_per_atom": 0.05, "energy_above_hull_meV_per_atom": 115, "cohesive_energy_eV_per_atom": 4.27, "band_gap_eV": 0.0, "states_at_fermi_level_per_eV_per_atom": 0.44, "unenhanced_sommerfeld_coefficient_mJ_per_K2_per_mol_of_atoms": 1.03, "density_g_per_cm3": 7.88, "volume_Å3_per_atom": 13.22, "magnetic_order": "ferrimagnetic", "kind_of_order_is_decided_in_this_method": true, "net_moment_μB_per_formula_unit": 0.67, "dimensions_of_bonding": 3, "is_polar": false, "nearest_neighbours_Å": {"Mo–Cr": 2.58, "V–Cr": 2.58}, "neighbours": {"V": "8 Cr at 2.58 Å and 6 Mo at 2.98 Å", "Mo": "8 Cr at 2.58 Å and 6 V at 2.98 Å", "Cr": "4 Mo at 2.58 Å, 4 V at 2.58 Å and 6 Cr at 2.98 Å"}, "lowest_mixture_of_other_formulas": [{"formula": "VMo", "space_group": "Pm-3m", "share_of_atoms": 0.5, "formation_energy_eV_per_atom": -0.13, "structure_is_from": "OQMD"}, {"formula": "Cr", "share_of_atoms": 0.5}], "energy_above_that_mixture_meV_per_atom": 115}, "structure": {"cell": {"a": 5.959}, "sites": [["V", "4a", 0, 0, 0], ["Mo", "4b", 0.5, 0.5, 0.5], ["Cr", "8c", 0.25, 0.25, 0.25]], "relaxed_in": "r²SCAN", "before_relaxation": {"source": "a calculated one from the Alexandria database", "space_group": "Fm-3m", "cell": {"a": 5.938}, "sites": [["V", "4a", 0, 0, 0], ["Mo", "4b", 0.5, 0.5, 0.5], ["Cr", "8c", 0.25, 0.25, 0.25]]}}, "run_times": {"relaxation_and_ground_state": ["The learned potential PET-OMat, first guess at the structure, which DFT may not use (4 atoms): 10 s on 4 vCPUs (Intel Xeon).", "r²SCAN single point, 2 runs (4 atoms, spin-polarised): 7 s (8×8×8 k-mesh, light settings) and 8 s (6×6×6 k-mesh) on 4 vCPUs (AMD EPYC).", "r²SCAN relaxation (4 atoms, 9×9×9 k-mesh, spin-polarised, 7 steps): 11 s on 4 vCPUs (AMD EPYC).", "r²SCAN relaxation (4 atoms, 16×16×16 k-mesh, spin-polarised, 5 steps): 10 s on 16 vCPUs (AMD EPYC).", "r²SCAN single point, 17 runs (light settings): from 4 s (4 atoms, 9×9×9 k-mesh) to 16 s (8 atoms, 432 k-points, spin-polarised) on 4 vCPUs (AMD EPYC), summing to 2.3 min.", "r²SCAN single point with band energies (4 atoms, 16×16×16 k-mesh, bands at 145 k-points, spin-polarised): 13 s on 4 vCPUs (AMD EPYC).", "Together these used 15 vCPU-minutes."]}}